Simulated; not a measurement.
{"formula": "SrCa2LaRu", "space_group": "P4/mmm", "property": "relaxed structure and formation energy", "method": {"name": "r²SCAN", "program": "dft", "known_error": "On alloys and other crystals with few anions or none in our tests, it missed measured formation enthalpies by 0.05 eV per atom and volumes by 1.5% on average. Its competing phases and elements may have used any of our builds. Put on one zero, their energies agreed within 0.13 meV per atom in nine of ten, but about one magnetic run in fifty ended in another state."}, "notes": ["A learned potential took the relaxation's first steps, and DFT finished it. No distortion of lower symmetry was looked for, except any that an order of spins or orbitals brings, so the crystal may be unstable against one.", "The hull is built from a list of measured and predicted phases of these elements, in the same method. Most of those were relaxed by a learned potential and then loosely by DFT, which in a few left the potential's cell as it was.", "In our tests the cohesive energies of 22 transition metals missed by 0.4 eV per atom on average, and a compound carries its elements' errors in proportion.", "The states at the Fermi level are averaged over about 0.1 eV.", "Our list of phases has no other structure of this formula, so none was compared."], "caution": "Some of these results are doubtful; see the notes after them.", "structure": {"cell": {"a": 5.916, "c": 5.208}, "sites": [["Sr", "1a", 0, 0, 0], ["Ca", "2e", 0, 0.5, 0.5], ["La", "1c", 0.5, 0.5, 0], ["Ru", "1d", 0.5, 0.5, 0.5]], "relaxed_in": "r²SCAN", "before_relaxation": {"source": "a calculated one from the Alexandria database", "space_group": "P4/mmm", "cell": {"a": 5.856, "c": 5.297}, "sites": [["Sr", "1a", 0, 0, 0], ["Ca", "2e", 0, 0.5, 0.5], ["La", "1c", 0.5, 0.5, 0], ["Ru", "1d", 0.5, 0.5, 0.5]]}}, "values": {"formation_energy_eV_per_atom": -0.047, "energy_above_hull_meV_per_atom": 80, "cohesive_energy_eV_per_atom": 3.29, "band_gap_eV": 0.0, "states_at_fermi_level_per_eV_per_atom": 0.8, "unenhanced_sommerfeld_coefficient_mJ_per_K2_per_mol_of_atoms": 1.88, "density_g_per_cm3": 3.71, "volume_Å3_per_atom": 36.46, "magnetic_order": "ferromagnetic", "kind_of_order_is_decided_in_this_method": true, "net_moment_μB_per_formula_unit": 0.72, "dimensions_of_bonding": 3, "is_polar": false, "nearest_neighbours_Å": {"La–Ru": 2.6, "Ca–Ru": 2.96, "Sr–Ca": 3.94}, "neighbours": {"Sr": "8 Ca at 3.94 Å and 4 La at 4.18 Å [cuboctahedron]", "Ca": "2 Ru at 2.96 Å (180° apart), 4 Sr at 3.94 Å and 4 La at 3.94 Å", "La": "2 Ru at 2.60 Å (180° apart), 8 Ca at 3.94 Å and 4 Sr at 4.18 Å", "Ru": "2 La at 2.60 Å (180° apart) and 4 Ca at 2.96 Å"}, "lowest_mixture_of_other_formulas": [{"formula": "Ca2LaRu", "space_group": "Pnma", "share_of_atoms": 0.8, "formation_energy_eV_per_atom": -0.159, "structure_is_from": "Alexandria"}, {"formula": "Sr", "share_of_atoms": 0.2}], "energy_above_that_mixture_meV_per_atom": 80}, "notes_on_the_results": {"notes": ["The formation energy is relative to fcc Sr (ferromagnetic in r²SCAN, unlike the real metal; the moments lower that metal by about 8 meV per Sr atom), fcc Ca, double hcp La and hcp Ru.", "DFT often gives a metal weak moments that the real one lacks, so this one's may not be real."]}, "run_times": {"relaxation_and_ground_state": ["The learned potential PET-MAD, first guess at the structure, which DFT may not use (5 atoms): 13 s on 4 vCPUs (Intel Xeon).", "r²SCAN single point, 13 runs: from 9 s (5 atoms, 180 k-points, light settings) to 85 s (5 atoms, 250 k-points, spin-polarised, light settings) on 4 vCPUs (Intel Xeon), summing to 7.3 min.", "r²SCAN single point (20 atoms, 64 k-points, spin-polarised, light settings): 27 s on 16 vCPUs (Intel Xeon).", "r²SCAN relaxation (5 atoms, 200 k-points, spin-polarised, 6 steps): 67 s on 4 vCPUs (Intel Xeon).", "r²SCAN relaxation, 2 runs (5 atoms, 490 k-points): 13 s (5 steps) and 33 s (spin-polarised, 4 steps) on 16 vCPUs (Intel Xeon).", "r²SCAN single point with band energies (5 atoms, 490 k-points, bands at 138 k-points, spin-polarised): 26 s on 16 vCPUs (Intel Xeon).", "Together these used 61 vCPU-minutes."]}}